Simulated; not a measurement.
{"formula": "Ag8BiTe6", "space_group": "R-3", "property": "electric field gradients and quadrupole couplings", "method": {"name": "r²SCAN+rVV10", "program": "dft", "known_error": "In our tests on 74 crystals, 83 quadrupole couplings of various elements lay typically 10% from the measured ones, and within 25% four times in five, though small ones can be far off."}, "notes": ["The gradients are for atoms at rest. Vzz is the tensor's principal value of largest size. A coupling is the size of eQVzz/h, for the isotope's tabulated quadrupole moment Q (Stone, IAEA, INDC(NDS)-0833, 2021, and for Bi arXiv:2503.19488). A site's number counts its element's sites in the structure's order. The gradients are calculated with harder PAW data than usual, which can change the gradients at elements other than Bi by about a tenth.", "Spin–orbit coupling is left out, which can move the gradients at and beside Bi and Te. In our tests it moved some heavy elements' by next to nothing, and Bi's in Bi₂Se₃ by over half."], "caution": "Some of these results are doubtful; see the notes after them.", "structure": {"cell": {"a": 7.585, "c": 23.131}, "sites": [["Ag", "6c", 0, 0, 0.4325], ["Ag", "18f", 0.0318, 0.259, 0.1405], ["Bi", "3a", 0, 0, 0], ["Te", "18f", 0.0012, 0.7054, 0.7378]], "relaxed_in": "r²SCAN+rVV10", "starting_structure": "a calculated one from the Alexandria database"}, "values": {"sites": {"Ag1": {"Vzz_1e21_V_per_m2": 10.6, "asymmetry": 0.0}, "Ag2": {"Vzz_1e21_V_per_m2": 8.3, "asymmetry": 0.51}, "Bi": {"Vzz_1e21_V_per_m2": 14.8, "asymmetry": 0.0, "Vzz_axis": "along c", "isotope": "209Bi", "quadrupole_coupling_size_MHz": 151, "highest_NQR_line_MHz": 25.2}, "Te": {"Vzz_1e21_V_per_m2": -13.5, "asymmetry": 0.11}}}, "ground_state": {"method": "r²SCAN+rVV10", "program": "dft", "energy_above_hull_meV_per_atom": 39, "magnetic_order": "none"}, "notes_on_the_results": {"notes": ["By Löwdin's projections, Bi's p orbital along the axis of Vzz holds 0.86 electrons, and the two across it 0.87 each on average. These counts move charge from anions to cations, so they compare only between sites with like neighbours, and to about 0.03 electron. In our tests an imbalance of under 0.2 electron followed the gradient poorly.", "At Ag1, Ag2 and Te, a coarser mesh of k-points may change the gradient by up to a quarter, or by 0.04 × 10²¹ V/m² where it is small.", "The remaining notes are on the crystal's structure and ground state.", "The ground state's Fermi level lies about 0.2 eV below a gap of about 0.9 eV, with 1 hole between them for every 15 atoms."]}, "run_times": {"this_property": ["r²SCAN+rVV10 single point with electric field gradients, 2 runs (15 atoms, 800 eV cutoff): 43 s (245 k-points) and 92 s (648 k-points) on 16 vCPUs (AMD EPYC).", "r²SCAN+rVV10 single point (15 atoms, 245 k-points): 24 s on 16 vCPUs (AMD EPYC).", "Together these used 42 vCPU-minutes."]}}